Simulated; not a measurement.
{"formula": "RhGe", "space_group": "Pnma", "property": "relaxed structure and ground state", "method": {"name": "vdW-DF-cx", "program": "VASP 6.6.1", "in_general": "The crystal is relaxed with density functional theory in VASP, a plane-wave PAW code, using vdW-DF-cx, a nonlocal van der Waals functional, with spin. DFT starts from a learned potential's guess (PET-MAD or PET-OMat) where that lies near the starting structure, and from the starting structure too where the guess goes far. A few collinear magnetic orders are tried wherever a moment survives, and the relaxation keeps the starting symmetry unless such an order lowers it. All this is at 0 K, for perfectly ordered crystals, without zero-point energy, spin–orbit coupling or a Hubbard U. VASP gives the energies, forces and stresses, and our own optimiser moves the atoms and the cell, with the stress corrected for the finite cutoff."}, "structure": {"cell": {"a": 5.671, "b": 3.268, "c": 6.44}, "sites": [["Rh", "4c", 0.0053, 0.25, 0.2023], ["Ge", "4c", 0.1924, 0.25, 0.5635]], "relaxed_in": "vdW-DF-cx", "starting_structure": "a measured one from the Crystallography Open Database", "before_relaxation": {"space_group": "Pnma", "cell": {"a": 5.7, "b": 3.25, "c": 6.48}, "sites": [["Rh", "4c", 0.007, 0.25, 0.202], ["Ge", "4c", 0.191, 0.25, 0.564]]}}, "values": {"volume_Å3_per_atom": 14.92, "density_g_per_cm3": 9.77, "formation_energy_eV_per_atom": -0.561, "band_gap_eV": 0.0, "magnetic_order": "none"}, "measured": ["Measured at an unlisted temperature: a = 5.700 Å, b = 3.250 Å and c = 6.480 Å (Wyckoff, Crystal Structures, volume 1, 1963; COD 9008941). The relaxed volume is 0.6% smaller. In the measured cell, the relaxed fractional coordinates put every atom within 0.01 Å of its measured place."], "notes_on_the_results": {"notes": ["Relaxed RhGe: space group Pnma, 8 atoms in the primitive cell, 14.92 Å³ per atom, 9.77 g/cm³", "Neighbours: Rh has 6 Ge at 2.47 to 2.56 Å and 4 Rh (2 at 2.90 and 2 at 3.08 Å). Ge has 6 Rh at 2.47 to 2.56 Å and 2 Ge at 2.85 Å.", "Formation energy: −0.561 eV per atom, from fcc Rh (space group Fm-3m) and Ge (space group Fd-3m).", "Magnetism: no moments. No lower state came from starting with parallel spins.", "Band gap (vdW-DF-cx): none, so it is a metal. The density of states at the Fermi level, averaged over about 0.1 eV, is 0.50 per eV per atom."]}, "run_times": {"this_calculation": ["VASP, vdW-DF-cx single point, 4 runs (8 atoms): from 56 s (54 k-points, spin-polarised, light settings) to 3.2 min (192 k-points, spin-polarised, light settings) on 16 vCPUs, summing to 6.7 min.", "The learned potential PET-OMat, finite-difference Hessian to precondition DFT's relaxation, 2 runs (8 atoms): 10 to 11 s each on 4 vCPUs (AMD EPYC).", "VASP, vdW-DF-cx relaxation, 2 runs (8 atoms): 4.3 min (400 k-points, 3 steps) and 7.1 min (168 k-points, 6 steps) on 16 vCPUs.", "VASP, vdW-DF-cx single point with band energies (8 atoms, 360 k-points, bands at 184 k-points): 2.8 min on 16 vCPUs (Intel Xeon).", "Together these used 5.6 vCPU-hours."]}}